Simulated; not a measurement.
{"formula": "Ba8RhPtAu2", "space_group": "P2/m", "property": "Bader charges", "method": {"name": "r²SCAN, with Bader's analysis of the density", "program": "our DFT code", "known_error": "In our tests on over 100 crystals, our DFT code's and VASP's mean charges of an element differed by 0.01 e in the median, and by about 0.3 e at most, in perchlorates, where our DFT code's match a calculation with all the electrons."}, "notes": ["A Bader charge is not an oxidation state: in a salt it's usually smaller, and in an alloy it also counts how the atoms share the space.", "Our own script averages the atoms' charges, and gives any maximum of the density on a bond between two like atoms of a non-metal or metalloid to those atoms.", "Electrons between the atoms, as in an electride, count as an atom's unless the density has a maximum there.", "The values leave out spin–orbit coupling."], "values": {"mean_charges_e": {"Ba": 0.91, "Rh": -2.01, "Pt": -1.91, "Au": -1.69}, "mean_basin_volumes_Å3": {"Ba": 42.8, "Rh": 47.7, "Pt": 49.1, "Au": 53.8}}, "structure": {"cell": {"a": 7.583, "b": 9.415, "c": 7.659, "beta": 90.56}, "sites": [["Ba", "2m", 0.2714, 0, 0.2973], ["Ba", "2n", 0.2789, 0.5, 0.3038], ["Ba", "4o", 0.2031, 0.2449, 0.8201], ["Rh", "1a", 0, 0, 0], ["Pt", "1b", 0, 0.5, 0], ["Au", "2l", 0.5, 0.2479, 0.5]], "relaxed_in": "r²SCAN", "starting_structure": "a calculated one from the Alexandria database"}, "ground_state": {"method": "r²SCAN", "program": "our DFT code", "energy_above_hull_meV_per_atom": 0, "magnetic_order": "none"}, "run_times": {"this_property": ["Our DFT code, r²SCAN single point with Bader charges (12 atoms, 160 k-points): 29 s on 16 vCPUs (AMD EPYC)."]}}